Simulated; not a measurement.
{"formula": "BaSiO3", "space_group": "C2/c", "property": "Seebeck coefficient against doping and temperature", "of": {"carriers": "holes"}, "method": {"name": "Boltzmann equation at a constant relaxation time, on r²SCAN's bands with spin–orbit coupling", "program": "The DFT code and BoltzTraP2 26.3.1", "known_error": "In our only tests with gaps over 1 eV in r²SCAN, on three oxides and TiCoSb, whose gaps reach 2.2 eV, it fell short of all 14 measured coefficients, typically by a third. Our checks add no k-points between the lines that a note describes, so a value can occasionally be off by several times what they show, above all where many bands cross near an edge, as in a supercell."}, "notes": ["Each mass is that of one parabolic band with as many holes and the same conductivity or Seebeck coefficient.", "The values without an axis are for grains of all orientations side by side. In so low a symmetry the axes are the conductivity's principal ones, which are found anew at each doping and temperature.", "While one sign of carrier conducts, the coefficient depends on how the relaxation time changes with energy, and not on its length. The second set of values has scattering in proportion to the density of states, which in doped crystals missed measurements by more, nearly always falling short, and sometimes had the wrong sign.", "The highest power factor is sought among the dopings of 10¹⁷ to 10²¹ per cm³ that give the coefficient the carriers' own sign, and leave the Fermi level within 0.5 eV of the gap.", "Doping only moves the Fermi level in the static crystal's bands, which is crude at 10²¹ per cm³. Phonon drag and polarons are left out, and whether the crystal can be so doped or so heated isn't calculated.", "The remaining notes are on the crystal's structure and ground state.", "The gap in r²SCAN is typically 20 to 30% too narrow, by our tests."], "caution": "Some of these results are doubtful; see the notes after them.", "values": {"net_doping_per_cm3": [1e+18, 1e+19, 1e+20, 1e+21], "seebeck_coefficient_microvolt_per_K": {"300 K": [738, 540, 341, 142], "600 K": [808, 609, 411, 216], "900 K": [845, 647, 448, 252]}, "seebeck_coefficient_with_scattering_by_density_of_states_microvolt_per_K": {"300 K": [749, 551, 353, 162], "600 K": [808, 609, 411, 213], "900 K": [838, 640, 442, 243]}, "seebeck_coefficient_by_axis_microvolt_per_K": {"best conducting": {"300 K": [735, 536, 338, 138], "600 K": [null, null, null, null], "900 K": [null, null, null, null]}, "second": {"300 K": [720, 522, 323, 119], "600 K": [829, 631, 432, 228], "900 K": [849, 650, 452, 250]}, "third": {"300 K": [786, 587, 389, 188], "600 K": [782, 583, 385, 190], "900 K": [826, 627, 429, 234]}}, "conductivity_over_relaxation_time_1e18_per_ohm_m_s": {"300 K": [0.002, 0.02, 0.2, 1.7], "600 K": [0.0014, 0.014, 0.14, null], "900 K": [null, null, null, null]}, "conductivity_over_relaxation_time_by_axis_1e18_per_ohm_m_s": {"best conducting": {"300 K": [0.0039, 0.039, 0.38, 3.2], "600 K": [null, null, null, null], "900 K": [null, null, null, null]}, "second": {"300 K": [0.0013, 0.013, 0.13, 1.0], "600 K": [0.00076, 0.0076, 0.076, 0.75], "900 K": [0.00067, 0.0067, 0.067, 0.64]}, "third": {"300 K": [0.0008, 0.008, 0.08, 0.79], "600 K": [0.00076, 0.0076, 0.075, 0.66], "900 K": [0.00057, 0.0057, 0.056, 0.52]}}, "fermi_level_below_the_valence_band_top_eV": {"300 K": [-0.18, -0.12, -0.06, 0.01], "600 K": [-0.4, -0.28, -0.16, -0.03], "900 K": [-0.64, -0.46, -0.28, -0.09]}, "conductivity_mass_in_electron_masses": {"300 K": [14, 14, 14, 17], "600 K": [20, 20, 20, null], "900 K": [null, null, null, null]}, "seebeck_mass_in_electron_masses": {"300 K": [6.7, 6.7, 6.6, 5.6], "600 K": [5.7, 5.7, 5.7, 5.5], "900 K": [5.1, 5.1, 5.1, 4.9]}, "highest_power_factor_over_relaxation_time_1e10_W_per_m_K2_s": {"300 K": 3.7, "600 K": null, "900 K": null}, "doping_at_that_power_factor_per_cm3": {"300 K": 5e+20, "600 K": null, "900 K": null}, "seebeck_coefficient_at_that_power_factor_microvolt_per_K": {"300 K": 195, "600 K": null, "900 K": null}, "gap_of_these_bands_eV": 5.2}, "structure": {"cell": {"a": 12.977, "b": 7.513, "c": 11.343, "beta": 111.82}, "sites": [["Ba", "4c", 0.25, 0.25, 0], ["Ba", "8f", 0.0879, 0.2376, 0.4991], ["Si", "4e", 0, 0.8208, 0.25], ["Si", "8f", 0.1188, 0.463, 0.2466], ["O", "4e", 0, 0.3796, 0.25], ["O", "8f", 0.0448, 0.0763, 0.8826], ["O", "8f", 0.101, 0.316, 0.748], ["O", "8f", 0.125, 0.4121, 0.1128], ["O", "8f", 0.2145, 0.4122, 0.379]], "relaxed_in": "r²SCAN", "starting_structure": "a calculated one from the Alexandria database"}, "ground_state": {"method": "r²SCAN", "program": "dft", "energy_above_hull_meV_per_atom": 0, "magnetic_order": "none"}, "notes_on_the_results": {"notes": ["The holes are so heavy that they may hop rather than move in bands, which the calculation assumes.", "The bands have a gap of 5.20 eV, against a gap of 5.20 eV without spin–orbit coupling.", "Within 0.3 eV of their top, the valence bands have maxima at the zone-boundary point k = (0.5, 0.5, 0) (one valley), at the zone-boundary point k = (1, 0, 0) (one valley, 0.14 eV lower), at the zone-boundary point k = (1, 0, 0) (one valley, 0.20 eV lower), at the zone-boundary point k = (0, 0, 0.5) (one valley, 0.20 eV lower) and further off at other points. Here k is in the reciprocal axes of the conventional cell. Valleys with a barrier of under 15 meV between them count as one. Where two bands cross, the interpolation can make the crossing look like a valley.", "The sums count the calculated bands' states within 1.2 eV of the band edges, with BoltzTraP2's limit on the Fermi function's argument (fd._FD_XMAX) set to 60. For the second set, our script finds the mean squared velocity at each energy in bins of 0.005 meV, on up to eight randomly shifted k-meshes.", "BoltzTraP2 interpolated the bands from 299 k-points that symmetry leaves distinct, and misses further points near the edges by about 1 meV. The crystal's lattice planes lie up to 10.5 Å apart, so each k-point near a band edge was put on a line of 12 across the zone, at right angles to those planes. As a check, the sums were repeated with lines of half as many, and with a Fourier series that is smoother from one line to the next, each time with other random shifts. That changes the given tables of Seebeck coefficients and conductivities by 5% or less, with a coefficient's size taken as at least 86 μV/K and at most 500. Any that it changes by over 5%, or doesn't give, is null, as is an axis's coefficient wherever its conductivity is. So is any mass or power factor that rests on one, or itself changes by over 10%, or whose best doping isn't settled."]}, "run_times": {"this_property": ["r²SCAN+SOC single point with band energies, 3 runs (30 atoms, 18 k-points): from 29 s (bands at 24 k-points) to 90 s (bands at 78 k-points) on 16 vCPUs (AMD EPYC), summing to 2.7 min.", "r²SCAN+SOC single point with band energies (30 atoms, 18 k-points, bands at 197 k-points): 4.3 min on 16 vCPUs (Intel Xeon).", "BoltzTraP2, band interpolation and Boltzmann transport, 3 runs (30 atoms, 22 bands): from 15 s to 20 s (both of those: 299 irreducible k-points) on 4 vCPUs (AMD EPYC), summing to 51 s.", "BoltzTraP2, band interpolation and search for valleys (30 atoms, 22 bands, 108 irreducible k-points): 2 s on 4 vCPUs (Intel Xeon).", "Together these used 1.9 vCPU-hours."]}}